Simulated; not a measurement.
{"formula": "SrMnZnP", "space_group": "P4/nmm", "property": "magnetic ground state among collinear orders", "method": {"name": "r²SCAN+rVV10", "program": "dft", "known_error": "On metals of V to Ni other than oxides and halides in our tests, it told rightly whether a magnet has a net moment or is an antiferromagnet in 82 of 96, made strong magnets' net moments 14% too large on average, and gave moments to 13 of 22 that have no magnetic order. Its competing phases and elements may have used any of our builds. Put on one zero, their energies agreed within 0.13 meV per atom in nine of ten, but about one magnetic run in fifty ended in another state."}, "notes": ["The moments are spins alone, and a site's is that within a sphere whose radius is about 0.4 of its atom's shortest bond.", "Plain r²SCAN's moments in the antiferromagnetic metals that we tested were about right where the measured ones are large, but 1 to 2 μB too high where those are about 2 μB or less. Plain r²SCAN also gives moments, small or large, to many metals that have no magnetic order."], "caution": "Some of these results are doubtful; see the notes after them.", "values": {"magnetic_order": "antiferromagnetic", "kind_of_order_is_decided_in_this_method": true, "net_moment_μB_per_formula_unit": 0.0, "site_moments_μB": {"Mn": [3.5, -3.5]}, "list_of_orders": [{"order": "spins opposed in all of the Mn–Mn pairs at 2.75 Å and all at 11.56 Å", "energy_meV_per_magnetic_atom": -448}, {"order": "the ground state's order (spins opposed in all of the Mn–Mn pairs at 2.75 Å and none at 11.56 Å)", "energy_meV_per_magnetic_atom": -445}, {"order": "spins opposed in half of the Mn–Mn pairs at 2.75 Å and all at 11.56 Å", "energy_meV_per_magnetic_atom": -340}, {"order": "spins opposed in half of the Mn–Mn pairs at 2.75 Å and none at 11.56 Å", "energy_meV_per_magnetic_atom": -288}, {"order": "parallel spins", "energy_meV_per_magnetic_atom": 0}]}, "structure": {"origin_choice": 2, "cell": {"a": 3.882, "c": 11.562}, "sites": [["Sr", "2c", 0.25, 0.25, 0.2577], ["Mn", "2a", 0.75, 0.25, 0], ["Zn", "2b", 0.75, 0.25, 0.5], ["P", "2c", 0.25, 0.25, 0.8756]], "relaxed_in": "r²SCAN+rVV10", "starting_structure": "a calculated one from the Alexandria database"}, "ground_state": {"method": "r²SCAN+rVV10", "program": "dft", "energy_above_hull_meV_per_atom": 141}, "notes_on_the_results": {"notes": ["By their coarse meshes of k-points, the list's energies can be several meV off.", "Spins are opposed in all of the Mn–Mn pairs at 2.75 Å and in none at 3.88 Å. The spins form alternating (100) layers, 1.9 Å apart.", "This is the lowest state found from 25 collinear starts. The list's distances and energies, per Mn, are from rougher runs with fewer k-points, on one structure close to the final one. With the two compared states relaxed and with the full k-points, this state lies 341 meV per Mn below parallel spins. The order that is lowest in the list ends 6.5 meV per Mn above this one. The list leaves out further states, from +3.4 up."]}}